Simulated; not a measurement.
{"formula": "Ca3CuAu3", "space_group": "C2/m", "property": "relaxed structure and formation energy", "method": {"name": "r²SCAN", "program": "dft", "known_error": "On alloys and other crystals with few anions or none in our tests, it missed measured formation enthalpies by 0.05 eV per atom and volumes by 1.5% on average. Its competing phases and elements may have used any of our builds. Put on one zero, their energies agreed within 0.13 meV per atom in nine of ten, but about one magnetic run in fifty ended in another state."}, "notes": ["A learned potential took the relaxation's first steps, and DFT finished it. No distortion of lower symmetry was looked for, except any that an order of spins or orbitals brings, so the crystal may be unstable against one.", "The values with spin–orbit coupling rest on a further run, with no atom moved. All the others leave it out.", "The hull is built from a list of measured and predicted phases of these elements, in the same method. Most of those were relaxed by a learned potential and then loosely by DFT, which in a few left the potential's cell as it was.", "In our tests the cohesive energies of 22 transition metals missed by 0.4 eV per atom on average, and a compound carries its elements' errors in proportion.", "The states at the Fermi level are averaged over about 0.1 eV.", "A label such as Ca1 counts that element's sites, in the structure's order.", "The formation energy is relative to fcc Ca, fcc Cu and fcc Au.", "Our list of phases has no other structure of this formula, so none was compared."], "values": {"formation_energy_eV_per_atom": -0.69, "energy_above_hull_meV_per_atom": 41, "cohesive_energy_eV_per_atom": 3.61, "band_gap_eV": 0.0, "states_at_fermi_level_per_eV_per_atom": 0.48, "unenhanced_sommerfeld_coefficient_mJ_per_K2_per_mol_of_atoms": 1.14, "density_g_per_cm3": 7.9, "volume_Å3_per_atom": 23.27, "magnetic_order": "none", "formation_energy_with_spin_orbit_eV_per_atom": -0.698, "band_gap_with_spin_orbit_eV": 0.0, "states_at_fermi_level_with_spin_orbit_per_eV_per_atom": 0.5, "dimensions_of_bonding": 3, "is_polar": false, "nearest_neighbours_Å": {"Cu–Au": 2.54, "Au–Au": 2.85, "Ca–Cu": 3.01, "Ca–Au": 3.03}, "neighbours": {"Ca1": "4 Cu (2 at 3.01, 1 at 3.28 and 1 at 3.43 Å), 7 Au at 3.07 to 3.36 Å and 4 Ca (1 at 3.60, 1 at 3.76 and 2 at 3.86 Å)", "Ca2": "7 Au at 3.03 to 3.19 Å", "Ca3": "6 Au (1 at 3.10, 1 at 3.12 and 4 at 3.14 Å), 2 Cu at 3.19 Å and 6 Ca at 3.75 to 3.91 Å", "Cu": "4 Au (2 at 2.54, 1 at 2.60 and 1 at 2.81 Å) and 6 Ca at 3.01 to 3.43 Å", "Au1": "3 Cu (2 at 2.54 and 1 at 2.81 Å), 1 Au at 2.87 Å and 6 Ca at 3.07 to 3.36 Å", "Au2": "2 Au at 2.85 Å and 7 Ca at 3.03 to 3.19 Å", "Au3": "1 Cu at 2.60 Å, 1 Au at 2.85 Å and 7 Ca at 3.10 to 3.17 Å"}, "shortest_distances_of_other_pairs_Å": {"Cu–Cu": 3.8}, "lowest_mixture_of_other_formulas": [{"formula": "CaAu", "space_group": "P2_1/m", "share_of_atoms": 0.857, "formation_energy_eV_per_atom": -0.853, "structure_is_by_analogy": true}, {"formula": "Cu", "share_of_atoms": 0.143}], "energy_above_that_mixture_meV_per_atom": 41}, "structure": {"cell": {"a": 10.84, "b": 4.22, "c": 15.073, "beta": 109.09}, "sites": [["Ca", "4i", 0.0338, 0, 0.3907], ["Ca", "4i", 0.1035, 0, 0.9204], ["Ca", "4i", 0.2453, 0, 0.2365], ["Cu", "4i", 0.268, 0, 0.6084], ["Au", "4i", 0.3614, 0, 0.4549], ["Au", "4i", 0.383, 0, 0.9215], ["Au", "4i", 0.4682, 0, 0.7616]], "relaxed_in": "r²SCAN", "before_relaxation": {"source": "a calculated one from the Alexandria database", "space_group": "C2/m", "cell": {"a": 10.958, "b": 4.24, "c": 15.306, "beta": 108.93}, "sites": [["Ca", "4i", 0.0332, 0, 0.3907], ["Ca", "4i", 0.1039, 0, 0.9212], ["Ca", "4i", 0.2439, 0, 0.2362], ["Cu", "4i", 0.2694, 0, 0.611], ["Au", "4i", 0.3615, 0, 0.4552], ["Au", "4i", 0.3821, 0, 0.9215], ["Au", "4i", 0.4717, 0, 0.763]]}}, "notes_on_the_results": {"notes": ["No lower state came from starting with parallel spins."]}, "run_times": {"relaxation_and_ground_state": ["The learned potential PET-MAD, first guess at the structure, which DFT may not use (14 atoms): 10 s on 4 vCPUs (AMD EPYC).", "r²SCAN single point, 2 runs (14 atoms): 19 s (120 k-points, light settings) and 24 s (36 k-points, spin-polarised) on 4 vCPUs (AMD EPYC).", "r²SCAN single point, 3 runs (14 atoms): from 13 s to 21 s (both of those: 120 k-points, spin-polarised, light settings) on 16 vCPUs (AMD EPYC), summing to 50 s.", "r²SCAN relaxation, 2 runs (14 atoms, 5 steps): 19 s (120 k-points) and 31 s (288 k-points) on 16 vCPUs.", "r²SCAN single point with band energies (14 atoms, 144 k-points, bands at 236 k-points): 48 s on 16 vCPUs (AMD EPYC).", "r²SCAN single point with density of states (14 atoms, 98 k-points, 784-point k-mesh for the density of states): 17 s on 16 vCPUs (AMD EPYC).", "r²SCAN+SOC single point with density of states (14 atoms, 98 k-points, 784-point k-mesh for the density of states): 1.8 min on 16 vCPUs (AMD EPYC).", "Together these used 76 vCPU-minutes."]}}